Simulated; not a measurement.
{"formula": "Bi3TiNbO9", "space_group": "I4mm", "property": "Bader charges", "method": {"name": "r²SCAN, with Bader's analysis of the density", "program": "our DFT code", "known_error": "In our tests on over 100 crystals, our DFT code's and VASP's mean charges of an element differed by 0.01 e in the median, and by about 0.3 e at most, in perchlorates, where our DFT code's match a calculation with all the electrons."}, "notes": ["Sites are numbered by element in the order of the structure's list, and are given only where an element's atoms differ by 0.05 e or more.", "A Bader charge is not an oxidation state: in a salt it's usually smaller, and in an alloy it also counts how the atoms share the space.", "Our own script averages the atoms' charges, and gives any maximum of the density on a bond between two like atoms of a non-metal or metalloid to those atoms.", "The values leave out spin–orbit coupling.", "The remaining notes are on the crystal's structure and ground state.", "With spin–orbit coupling a gap in r²SCAN is usually too narrow, so it needn't be nearer the real one than the gap without."], "values": {"mean_charges_e": {"Bi": 2.0, "Ti": 2.32, "Nb": 2.9, "O": -1.25}, "charges_of_unlike_sites_e": {"O1": -1.19, "O2": -1.32, "O3": -1.24, "O4": -1.27, "O5": -1.25, "O6": -1.22}, "mean_basin_volumes_Å3": {"Bi": 18.1, "Ti": 6.9, "Nb": 8.6, "O": 12.7}}, "structure": {"cell": {"a": 3.836, "c": 24.955}, "sites": [["Bi", "2a", 0, 0, 0], ["Bi", "2a", 0, 0, 0.1874], ["Bi", "2a", 0, 0, 0.3995], ["Ti", "2a", 0, 0, 0.6097], ["Nb", "2a", 0, 0, 0.7863], ["O", "2a", 0, 0, 0.5388], ["O", "2a", 0, 0, 0.6994], ["O", "2a", 0, 0, 0.862], ["O", "4b", 0, 0.5, 0.1251], ["O", "4b", 0, 0.5, 0.2762], ["O", "4b", 0, 0.5, 0.4501]], "relaxed_in": "r²SCAN", "starting_structure": "a calculated one from the Materials Project"}, "ground_state": {"method": "r²SCAN", "program": "our DFT code", "energy_above_hull_meV_per_atom": 56, "magnetic_order": "none"}, "notes_on_the_results": {"notes": ["The remaining notes are on the crystal's structure and ground state.", "The crystal lies 56 meV per atom above another structure of this formula, one from the Materials Project in space group P2_1.", "Without spin–orbit coupling, a wide gap in r²SCAN of an oxide of Bi is typically within about 10% of the measured edge of absorption."]}, "run_times": {"this_property": ["Our DFT code, r²SCAN single point with Bader charges (14 atoms, 200 k-points): 19 s on 4 vCPUs (AMD EPYC)."]}}